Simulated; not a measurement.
{"material": "Y11Ni4In9", "space_group": "Cmmm (65)", "method": "Plane-wave PAW DFT in our DFT code, on a perfect, fully ordered crystal, which may really be disordered, or stable only at another pressure or temperature. The main method, r²SCAN, relaxed it at 0 K within its space group, and searched its primitive cell for a lower electronic or magnetic state. Its Fermi surface is in r²SCAN, PBEsol, LAK (the meta-GGA of Lebeda, Aschebrock and Kümmel), HSE06 and r²SCAN with spin–orbit coupling, all from that structure and any moments, with no further search. Spin–orbit coupling is left out unless it's named. The interpolated bands were cut into sheets at a row of energies, for a thermal mean at 295 K, and Chambers's formula was summed over the electrons' semiclassical orbits on them, without magnetic breakdown. Except in any section on phonons, the scattering isn't calculated. Every state is assumed to have either the same mean free path λ or the same relaxation time, whose size then cancels from the weak-field Hall coefficient. In r²SCAN, PBEsol, LAK, HSE06 and r²SCAN with spin–orbit coupling the sheets are the program's coarser ones, since the run with the usual ones failed. The Hall tensors for assumed scattering in r²SCAN, PBEsol, LAK, HSE06 and r²SCAN with spin–orbit coupling, at 295 K, and any bands' parts of them, come instead from further runs, in which our own code summed the weak-field limit of Chambers's formula over the sheets' triangles, with no orbits. Those sheets were cut at the usual accuracy, though in PBEsol and LAK without the program's optional refinement.", "definitions": "The Hall tensor R is that of E = (R B) × J, and is negative for electrons. Its mean is a third of its trace. The Hall density is 1/|eR|, from that mean, and counts the carriers only for a single round pocket. ρλ is the resistivity times an equal path, and its mean is that of the mean conductivity. The Hall mobility is the size of the mean R over the mean resistivity, so in an anisotropic metal it mixes directions. It's left out where the anisotropy is extreme, or puts it above the mobility for every choice of axes. The ballistic conductance is per area of the named plane. x lies along a, y in the plane of a and b, and z at right angles to both.", "tests": "Our tests, as shares of a Hall tensor's largest component (or of 0.5e-10 m³/C, if that is more), for assumed scattering: in the main method, finer meshes and sheets moved about 4,000 metals' tensors at 0 K by a median 0.3%, about one in 100 by over 10%, and the worst by 56%. Our own sum over the triangles stands in for the orbits where the usual sheets failed, where ρλ differs over tenfold between directions, or where the tensors at 0 and 295 K lie very far apart. In PBEsol, VASP with BoltzTraP2 repeated 131 cells of up to 8 atoms within a median 2.5% for equal paths and 5% for equal times, though a tenth were over about 20% off, and the worst 73%. The finer settings moved the mean transverse magnetoresistance at 100 T nm by a median 0.3% of itself and up to 20%, where it's over 0.001%. HSE06's k-mesh is twice as coarse as the others', and neither it nor the phonons' meshes were tested.", "lab_check": "Our Hall coefficients missed their lab check, which was fixed beforehand for equal paths. In 15 nonmagnetic compounds at room temperature, two of them silicides and none an aluminide, the main method's differed from the measured ones by a median 59%, with one sign wrong, and 5 of 14 elements' signs were wrong too. For equal times the compounds' differed by 57%, with no sign wrong. With the phonons' own scattering they differed by 39%, with no sign wrong, in the 14 that gave a value. Most of the measurements are of films or were read off figures, and three doubtful ones were left out. Other studies of three of our worst misses, which we looked for only afterwards, differ from those used by up to tenfold and lie nearer to ours, so these figures may overstate our errors up to twofold.", "doubts": ["Some of these results are doubtful; see the notes after them."], "with_the_phonons'_scattering": "Its phonons weren't calculated, so its stability is unchecked too.", "Hall_coefficient_at_295_K_for_assumed_scattering_1e-10_m3_C": {"r²SCAN": {"equal_mean_free_paths": {"field along a": -4.68, "field along b": -3.83, "field along c": 19.6, "mean": 3.71}, "equal_relaxation_times": {"field along a": -3.77, "field along b": -4.6, "field along c": 5.75, "mean": -0.876}}, "PBEsol": {"equal_mean_free_paths": {"field along a": -2.12, "field along b": -3.33, "field along c": 18.2, "mean": 4.26}, "equal_relaxation_times": {"field along a": -3.52, "field along b": -3.11, "field along c": 4.03, "mean": -0.869}}, "LAK": {"equal_mean_free_paths": {"field along a": -6.11, "field along b": -4.06, "field along c": 20.9, "mean": 3.59}, "equal_relaxation_times": {"field along a": -5.23, "field along b": -6.92, "field along c": 7.04, "mean": -1.7}}, "HSE06": {"equal_mean_free_paths": {"field along a": -5.33, "field along b": -3.65, "field along c": 20.4, "mean": 3.82}, "equal_relaxation_times": {"field along a": -4.24, "field along b": -3.88, "field along c": 4.98, "mean": -1.04}}, "r²SCAN with spin–orbit coupling": {"equal_mean_free_paths": {"field along a": -4.38, "field along b": -3.97, "field along c": 19.5, "mean": 3.71}, "equal_relaxation_times": {"field along a": -3.93, "field along b": -4.7, "field along c": 5.63, "mean": -0.998}}}, "its_mean_for_equal_paths": {"sign": "All 5 methods with a value have it positive, though they share that assumption.", "range_across_methods_1e-10_m3_C": 0.67, "as_percent_of_their_mean_size": 18.0, "equal_times_give_the_opposite_sign_in": ["r²SCAN", "PBEsol", "LAK", "HSE06", "r²SCAN with spin–orbit coupling"]}, "by_band_in_r²SCAN_for_equal_paths": {"about": "The bands near the Fermi level, upwards in energy, but for those with next to no part. Two that a screw axis sticks together on a face of the zone count as one.", "bands": [{"percent_of_the_conductivity": 0.0, "part_of_the_mean_Hall_coefficient_1e-10_m3_C": 0.009}, {"percent_of_the_conductivity": 0.3, "part_of_the_mean_Hall_coefficient_1e-10_m3_C": 0.254}, {"percent_of_the_conductivity": 8.9, "part_of_the_mean_Hall_coefficient_1e-10_m3_C": 2.46}, {"percent_of_the_conductivity": 10.5, "part_of_the_mean_Hall_coefficient_1e-10_m3_C": 0.351}, {"percent_of_the_conductivity": 10.7, "part_of_the_mean_Hall_coefficient_1e-10_m3_C": 0.23}, {"percent_of_the_conductivity": 12.2, "part_of_the_mean_Hall_coefficient_1e-10_m3_C": -0.796}, {"percent_of_the_conductivity": 14.2, "part_of_the_mean_Hall_coefficient_1e-10_m3_C": 2.94}, {"percent_of_the_conductivity": 12.1, "part_of_the_mean_Hall_coefficient_1e-10_m3_C": 1.12}, {"percent_of_the_conductivity": 11.0, "part_of_the_mean_Hall_coefficient_1e-10_m3_C": 0.006}, {"percent_of_the_conductivity": 16.7, "part_of_the_mean_Hall_coefficient_1e-10_m3_C": 1.57}, {"percent_of_the_conductivity": 3.4, "part_of_the_mean_Hall_coefficient_1e-10_m3_C": -4.38}, {"percent_of_the_conductivity": 0.0, "part_of_the_mean_Hall_coefficient_1e-10_m3_C": -0.045}]}, "magnetoresistance": {"about": "The rise of the resistivity in a field, in % and to no finer than 0.001, for equal paths. It depends only on the field times the path. A mean is over fields and currents along x, y and z. These values have no lab check.", "transverse_mean": {"r²SCAN": {"100 T nm": 4.8, "1000 T nm": 100.0}, "PBEsol": {"100 T nm": 4.8, "1000 T nm": 100.0}, "LAK": {"100 T nm": 4.7, "1000 T nm": 100.0}, "HSE06": {"100 T nm": 4.7, "1000 T nm": 100.0}, "r²SCAN with spin–orbit coupling": {"100 T nm": 4.4, "1000 T nm": 100.0}}, "longitudinal_mean": {"r²SCAN": {"100 T nm": 2.1, "1000 T nm": 24.0}, "PBEsol": {"100 T nm": 2.1, "1000 T nm": 25.0}, "LAK": {"100 T nm": 2.1, "1000 T nm": 23.0}, "HSE06": {"100 T nm": 2.1, "1000 T nm": 24.0}, "r²SCAN with spin–orbit coupling": {"100 T nm": 1.8, "1000 T nm": 22.0}}, "in_r²SCAN_at_100_T_nm": {"field along x": {"current along x": 2.3, "current along y": 8.8, "current along z": 2.0}, "field along y": {"current along x": 8.1, "current along y": 3.3, "current along z": 2.2}, "field along z": {"current along x": 3.7, "current along y": 4.0, "current along z": 0.54}}}, "Fermi_surface": {"r²SCAN": {"rho_lambda_1e-16_ohm_m2": {"along a": 44.4, "along b": 61.0, "along c": 14.6, "mean": 28.0}, "mean_speed_1e5_m_s": 3.9, "ballistic_conductance_1e15_S_m2": {"(001)": 0.394, "(100)": 0.19, "(010)": 0.156, "(110)": 0.185, "(101)": 0.388, "(011)": 0.391, "(111)": 0.385}}, "PBEsol": {"rho_lambda_1e-16_ohm_m2": {"along a": 44.7, "along b": 53.6, "along c": 15.2, "mean": 28.1}, "mean_speed_1e5_m_s": 3.48, "ballistic_conductance_1e15_S_m2": {"(001)": 0.383, "(100)": 0.193, "(010)": 0.168, "(110)": 0.188, "(101)": 0.378, "(011)": 0.381, "(111)": 0.375}}, "LAK": {"rho_lambda_1e-16_ohm_m2": {"along a": 45.7, "along b": 64.1, "along c": 14.4, "mean": 28.1}, "mean_speed_1e5_m_s": 3.96, "ballistic_conductance_1e15_S_m2": {"(001)": 0.397, "(100)": 0.184, "(010)": 0.151, "(110)": 0.18, "(101)": 0.391, "(011)": 0.394, "(111)": 0.387}}, "HSE06": {"rho_lambda_1e-16_ohm_m2": {"along a": 46.7, "along b": 67.3, "along c": 15.0, "mean": 29.2}, "mean_speed_1e5_m_s": 4.58, "ballistic_conductance_1e15_S_m2": {"(001)": 0.381, "(100)": 0.18, "(010)": 0.144, "(110)": 0.174, "(101)": 0.375, "(011)": 0.378, "(111)": 0.372}}, "r²SCAN with spin–orbit coupling": {"rho_lambda_1e-16_ohm_m2": {"along a": 46.1, "along b": 62.9, "along c": 14.7, "mean": 28.4}, "mean_speed_1e5_m_s": 3.82, "ballistic_conductance_1e15_S_m2": {"(001)": 0.391, "(100)": 0.185, "(010)": 0.151, "(110)": 0.18, "(101)": 0.385, "(011)": 0.388, "(111)": 0.382}}}, "at_0_K": {"Hall_coefficient_1e-10_m3_C": {"r²SCAN": {"equal_mean_free_paths": {"field along a": -9.99, "field along b": -5.03, "field along c": 26.3, "mean": 3.77}, "equal_relaxation_times": {"field along a": -5.12, "field along b": -4.68, "field along c": 10.7, "mean": 0.304}}}, "largest_change_of_a_component_with_finer_meshes_and_sheets_in_r²SCAN": {"equal_mean_free_paths": {"1e-10_m3_C": 0.083, "percent_of_the_largest_component": 0.3}, "equal_relaxation_times": {"1e-10_m3_C": 0.037, "percent_of_the_largest_component": 0.3}}}, "copper_calculated_likewise": {"Hall_coefficient_at_295_K_1e-10_m3_C": {"with_the_phonons'_scattering": {"r²SCAN": -0.399, "PBEsol": -0.389, "RPBE": -0.477}, "equal_mean_free_paths": {"r²SCAN": -0.357, "PBEsol": -0.358, "LAK": -0.35, "HSE06": -0.375}, "equal_relaxation_times": {"r²SCAN": -0.452, "PBEsol": -0.453, "LAK": -0.444, "HSE06": -0.472}}, "transverse_magnetoresistance_at_100_T_nm_percent": {"r²SCAN": 0.027, "PBEsol": 0.027, "LAK": 0.027, "HSE06": 0.028}}, "structure_in_r²SCAN": {"conventional_cell": {"lengths_A": [14.4045, 21.633, 3.6425], "angles_deg": [90.0, 90.0, 90.0]}, "primitive_vectors_A": [[7.2022, -10.8165, 0.0], [7.2022, 10.8165, 0.0], [0.0, 0.0, 3.6425]], "fractional_sites": [["Y", 0.0, 0.0, 0.0], ["Y", 0.3123, 0.3123, 0.0], ["Y", 0.6877, 0.6877, 0.0], ["Y", 0.8388, 0.1612, 0.0], ["Y", 0.1612, 0.8388, 0.0], ["Y", 0.6253, 0.3747, 0.0], ["Y", 0.3747, 0.6253, 0.0], ["Y", 0.0792, 0.4164, 0.0], ["Y", 0.9208, 0.5836, 0.0], ["Y", 0.5836, 0.9208, 0.0], ["Y", 0.4164, 0.0792, 0.0], ["Ni", 0.7533, 0.5509, 0.5], ["Ni", 0.2467, 0.4491, 0.5], ["Ni", 0.4491, 0.2467, 0.5], ["Ni", 0.5509, 0.7533, 0.5], ["In", 0.5, 0.5, 0.5], ["In", 0.8403, 0.3686, 0.5], ["In", 0.1597, 0.6314, 0.5], ["In", 0.6314, 0.1597, 0.5], ["In", 0.3686, 0.8403, 0.5], ["In", 0.0782, 0.2198, 0.5], ["In", 0.9218, 0.7802, 0.5], ["In", 0.7802, 0.9218, 0.5], ["In", 0.2198, 0.0782, 0.5]]}, "notes_on_the_results": {"doubts": ["In HSE06 the program warned of a possible lower state, with a gap or unpaired spins, though true metals can get that warning too. None was searched for.", "The mean Hall coefficient's sign depends on the scattering: r²SCAN's for equal paths is the opposite of that for equal times, and so may be wrong.", "In r²SCAN its ρλ differs 4.2-fold between directions, so a polycrystal's Hall coefficient can lie far from this mean."]}, "run_times": ["r²SCAN relaxation of the crystal, with a search for lower electronic states, in our DFT code (24 atoms): 580 s on 32 vCPUs (AMD EPYC).", "r²SCAN Fermi sheets at 295 K, with their orbits in a magnetic field, in our DFT code, in which at least one calculation stopped for want of memory: 275 s on 16 vCPUs (AMD EPYC).", "r²SCAN Fermi sheets at 295 K, with their orbits in a magnetic field, in our DFT code (24 atoms): 160 s on 16 vCPUs (AMD EPYC).", "r²SCAN Fermi sheets at 0 K, with their orbits in a magnetic field, in our DFT code, 2 runs (24 atoms): 87 to 671 s each on 16 vCPUs (Intel Xeon).", "PBEsol Fermi sheets at 295 K, with their orbits in a magnetic field, in our DFT code, in which at least one calculation stopped for want of memory: 202 s on 16 vCPUs (Intel Xeon).", "PBEsol Fermi sheets at 295 K, with their orbits in a magnetic field, in our DFT code (24 atoms): 111 s on 16 vCPUs (AMD EPYC).", "LAK Fermi sheets at 295 K, with their orbits in a magnetic field, in our DFT code, in which at least one calculation stopped for want of memory: 490 s on 16 vCPUs (Intel Xeon).", "LAK Fermi sheets at 295 K, with their orbits in a magnetic field, in our DFT code (24 atoms): 237 s on 16 vCPUs (Intel Xeon).", "HSE06 Fermi sheets at 295 K, with their orbits in a magnetic field, in our DFT code, in which at least one calculation stopped for want of memory: 422 s on 16 vCPUs (AMD EPYC).", "HSE06 Fermi sheets at 295 K, with their orbits in a magnetic field, in our DFT code (24 atoms): 119 s on 16 vCPUs (AMD EPYC).", "r²SCAN with spin–orbit coupling Fermi sheets at 295 K, with their orbits in a magnetic field, in our DFT code, in which at least one calculation stopped for want of memory: 911 s on 16 vCPUs (Intel Xeon).", "r²SCAN with spin–orbit coupling Fermi sheets at 295 K, with their orbits in a magnetic field, in our DFT code (24 atoms): 230 s on 16 vCPUs (AMD EPYC).", "r²SCAN Fermi sheets at 295 K, for the sum over their triangles, in our DFT code (24 atoms): 1,588 s on 16 vCPUs (Intel Xeon).", "PBEsol Fermi sheets at 295 K, for the sum over their triangles, in our DFT code (24 atoms): 209 s on 16 vCPUs (AMD EPYC).", "LAK Fermi sheets at 295 K, for the sum over their triangles, in our DFT code (24 atoms): 251 s on 16 vCPUs (Intel Xeon).", "HSE06 Fermi sheets at 295 K, for the sum over their triangles, in our DFT code, 2 runs (24 atoms): 322 to 4,847 s each on 16 vCPUs (AMD EPYC, Intel Xeon).", "r²SCAN with spin–orbit coupling Fermi sheets at 295 K, for the sum over their triangles, in our DFT code, in which at least one calculation stopped for want of memory, 2 runs: 205 to 306 s each on 16 vCPUs (AMD EPYC).", "r²SCAN with spin–orbit coupling Fermi sheets at 295 K, for the sum over their triangles, in our DFT code, 2 runs (24 atoms): 558 to 3,857 s each on 32 vCPUs (Intel Xeon)."]}